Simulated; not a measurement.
{"title": "GeH₂ leaving (*Ge)₂(*SiH)GeH, with its neighbour's H, on Si₀.₅Ge₀.₅(100)-(2×1), with one H on each dimer atom", "sort": "elimination of a divalent product", "process": "chemical etching, by neutral molecules or atoms in a vacuum, with no ions, light or solvent", "equation": "(*Ge)₂(*SiH)GeH → the surface without it + GeH₂(g)", "notation": "A star marks an atom that is bound to the rest of the solid, a dot a dangling bond, and (g) one molecule or atom in the gas.", "surface": "Si₀.₅Ge₀.₅(100)-(2×1), with one H on each dimer atom.", "series": [{"series": "A surface atom takes its neighbour's end group and leaves with two (the atom's end groups: H; the atom's bonds to the solid: 3; the group that moves: H)", "what_changes": "the surface and its site", "here": "Si₀.₅Ge₀.₅(100)-(2×1), with one H on each dimer atom; site 1; (*Ge)₂(*SiH)GeH"}], "method": {"slab": "The slab was cut from the bulk crystal, with 7 atomic layers and an H-capped back. The lowest 2 layers and their H are held. For this record DFT relaxed all but the 32 held atoms of the slab's 80 (Ge₂₈Si₂₈H₂₄), in a periodic cell of 11.07 by 11.07 Å at 90° (1.22 nm²) that is 25 Å high. The cell's sides and the held atoms' places were set beforehand, with our DFT code, another plane-wave PAW code.", "dft": "Plane-wave PAW DFT in VASP 6.6.1, with a cutoff of 500 eV, a 2×2 mesh of k-points shifted from Γ by 0.5 and 0.5 of a step, Gaussian smearing of 0.01 eV and a dipole correction. Each gas is one molecule in a box, at the same cutoff. The PAW datasets are VASP's Ge_GW, Ge_d, H_GW and Si, whose projectors are applied in real space on slabs. Of an element's two, the one with the d shell as valence is for its atoms in the bonds that the search named, those that leave, those bound to N, O or F before the step, and a gas's. Structures were converged on r²SCAN+rVV10's own forces, to 0.03 eV/Å unless a doubt says otherwise, by our optimiser, in which a learned potential only chooses the next point. Each energy is then a single point from a fresh start, with its total moment held at a whole number. Where a closed shell on a slab had orbitals that polarise easily, or a narrow gap, a start with opposed moments was tried too, and a triplet if that won, if the gap was narrow or, in r²SCAN+rVV10, if one atom had filled and empty levels close together. A molecule with a small gap was tried at other total moments. Other methods began from r²SCAN+rVV10's moments, and on a slab kept an open shell's total. The lowest state is given, and that search can miss a lower one. The values in HSE06-D3(BJ), rev-vdW-DF2 and RPBE are such single points on r²SCAN+rVV10's structures, and not those methods' own minima or saddles. RPBE has no dispersion term, so can put a state that dispersion binds, as it does a large adsorbed molecule, far too high. Short launches in RPBE start each run, seed its spins, and print the charges of r²SCAN+rVV10's orbitals, which they then hold still. Their energies and forces, of which VASP can warn, aren't used. HSE06's exact exchange is on VASP's coarser grid (PRECFOCK = Fast), which by an estimate puts about 1% of such cases off by 0.02 to 0.05 eV, or over 10% of a small value.", "search": "Paths were searched with the potential PET-MAD (PET-MAD-S 1.6, learned from r²SCAN without spin), with D3(BJ) added. From 3 choices of reacting atoms it relaxed 286 poses with the bonds half made, tried to climb from 11 of them to saddles, and drove the bonds from 30 other starts, and found 20 paths, repeats included. The choices were of these sorts: directly; with the two other neighbours drawn together; with the giver drawn towards the vacancy. 7 of the lowest paths were then tried in DFT. A path, or another reaction altogether, may exist. Beside those counts, a second search from 24 new starts, with another learned potential, offered DFT no further path. The lowest product was also sought by a second search, from new starts.", "zero_point_terms": "They are harmonic, from the vibrations of 16 atoms at and around the reacting bonds, with all the others held. DFT's are from central differences of 0.03 Å, which soften the turning of an X–H, so that a free H₂'s or HF's reads up to about 200i cm⁻¹. "}, "known_errors": ["Against seven measured activation energies of eliminations from silanes, halodisilanes and germanes in the gas, r²SCAN+rVV10 with zero-point terms was off by 0.18 eV on average (8%), and missed our mark on the changes between like reactions (0.28 eV off, or about 100% of their mean size). On those molecules ωB97M-V (7%) and CCSD(T) (5%) met our marks. Taking SiF₂, SiCl₂, GeCl₂ or GeBr₂ out of a whole dimer on a perfect (100) terrace needed about twice the energy that their measured desorption temperatures imply (2.1 eV or 93% more, for an assumed prefactor of 10¹⁴ per second), which missed our mark, so a real face probably loses them by another route. These checks, and any counts of repeated searches, are from calculations in our DFT code, another code. The quickest 26 of 28 steps that were searched afresh in both codes had the same sort of outcome, though in one a search found only a part of the path. Their r²SCAN+rVV10 barriers and other energies differed by a mean 0.018 eV (under 2%), and by at most 0.05 eV but for two reaction energies (0.13 and 0.28 eV), whose searches probably found different products. The other 2 weren't compared.", "In a random 44 steps with a whole barrier, a harder search from another seed moved that by a mean 0.04 eV (3%), and lowered no highest saddle by over 0.05 eV, but in two it found only a barrier 0.3 or 0.5 eV (5 or 48%) higher. Of eight with a partial or stray path, it lowered one by 1.05 eV (75% of those barriers' mean). Of 11 with no barrier, it gave a saddle in one. ", "Energies are electronic ones, extrapolated to no smearing, with no zero-point, thermal or entropy terms and no spin–orbit coupling. They hold for this slab and coverage, and the slab's size wasn't varied for this case."], "doubts": ["This takes an atom from a perfect terrace, and leaves its neighbour stranded beside the vacancy. On a real face that neighbour can move away, and atoms at steps and defects can leave first, which weren't calculated.", "The alloy is one random arrangement, with each layer half Ge and every dimer Si–Ge, whereas Ge gathers at a real face."], "reacting_bonds": {"mechanism_searched": "The reacting Ge atom takes H from a neighbour to which it's bonded, and parts from all three of its neighbours.", "where_the_product's_search_began": "directly", "bonds_to_form": ["Ge52–H73"], "bonds_to_break": ["Si49–H73", "Ge52–Ge44", "Ge52–Ge45", "Ge52–Si49"]}, "outcome": "No path for this step was found, so the barrier is unknown. The search ended thus: “The search hadn't ended after 329 DFT calculations.” The product is the lowest that a separate search with the potential found, relaxed by DFT.", "values": [{"quantity": "barrier", "definition": "No path was found.", "eV": null}, {"quantity": "reaction energy", "definition": "The energy of the products apart less that of the surface before the step. It's negative where the step releases energy. The surface after is the lowest of 3 relaxed forms.", "eV": {"r²SCAN+rVV10": 6.03, "HSE06-D3(BJ)": 6.11, "rev-vdW-DF2": 5.18, "RPBE": 4.62}, "agreement": "The slab's 3 methods with dispersion agree on the sign, and span 0.93 eV, or 15% of r²SCAN+rVV10's value. RPBE, without dispersion, has the same sign as r²SCAN+rVV10.", "zero_point_term_to_add_eV": {"r²SCAN+rVV10": -0.2}}], "states": {"about": "All of these are r²SCAN+rVV10's, unless a key names another method. An atom's number is its place in the cell, and a bonded neighbour is any atom within about 1.3 times the sum of the covalent radii, which at a saddle can be a mere contact. Energies count from the surface before the step, with any arriving gas far away. Stiff vibrations are the harmonic ones above 1300 cm⁻¹, of the atoms around the reacting bonds alone. A slab's gap and edges are those of the whole thin slab at its k-points, surface states and underside included, so they aren't the material's own. Those points omit Γ, so they can overstate even the slab's gap, and serve only to compare states. Where a molecule has no bound empty level, its LUMO is a state of its box. The dipole is the whole cell's, and is positive where its positive end is on top. Bader's charges are left out where their basins were doubtful, and on a slab with covalent bonds between like atoms, where their signs can mislead. Hirshfeld's are on another scale, and are usually several times smaller. ", "in_order": [{"state": "the surface before the step", "is": "a minimum", "energy_eV": 0.0, "lengths_Å": {"Ge52–H73": 3.27, "Si49–H73": 1.49, "Ge52–Ge44": 2.44, "Ge52–Ge45": 2.45, "Ge52–Si49": 2.45}, "stiff_vibrations_per_cm": [2054, 2155, 2158, 2161], "bonded_neighbours_Å": {"Ge44": "Si51 2.39, Ge36 2.44, Ge52 2.44, Ge39 2.46", "Ge45": "Si53 2.39, Si37 2.40, Si40 2.44, Ge52 2.45", "Si49": "H73 1.49, Si42 2.36, Ge41 2.40, Ge52 2.45", "Ge52": "H76 1.54, Ge44 2.44, Ge45 2.45, Si49 2.45", "H73": "Si49 1.49"}, "hirshfeld_charges_e": {"Ge44": -0.01, "Ge45": -0.01, "Si49": 0.08, "Ge52": 0.06, "H73": -0.07}, "gap_eV": {"r²SCAN+rVV10": 1.68, "HSE06-D3(BJ)": 2.07}, "band_edges_from_the_vacuum_eV": {"r²SCAN+rVV10": {"highest_filled": -5.06, "lowest_empty": -3.38}, "HSE06-D3(BJ)": {"highest_filled": -5.26, "lowest_empty": -3.19}}, "dipole_e_Å": 0.01}, {"state": "the surface after the step", "is": "a minimum", "stiff_vibrations_per_cm": [2155, 2158], "bonded_neighbours_Å": {"Ge44": "Ge36 2.43, Ge39 2.47, Si51 2.50", "Ge45": "Si37 2.41, Si40 2.46, Si53 2.48", "Si49": "Si42 2.37, Ge41 2.40"}, "hirshfeld_charges_e": {"Ge44": 0.01, "Ge45": 0.0, "Si49": 0.05}, "gap_eV": {"r²SCAN+rVV10": 0.5, "HSE06-D3(BJ)": 0.8}, "band_edges_from_the_vacuum_eV": {"r²SCAN+rVV10": {"highest_filled": -5.08, "lowest_empty": -4.57}, "HSE06-D3(BJ)": {"highest_filled": -5.22, "lowest_empty": -4.42}}, "dipole_e_Å": -0.08}, {"state": "the leaving gas", "is": "a molecule of GeH₂", "lengths_Å": {"Ge52–H73": 1.59}, "stiff_vibrations_per_cm": [1906, 1919], "bonded_neighbours_Å": {"Ge52": "H73 1.59, H76 1.59", "H73": "Ge52 1.59"}, "hirshfeld_charges_e": {"Ge52": 0.23, "H73": -0.12}, "homo_lumo_gap_eV": {"r²SCAN+rVV10": 2.44, "HSE06-D3(BJ)": 3.16}}]}, "structures": {"about": "Positions in Å of the reacting groups and the atoms that hold them, with the vacuum along +z. The minima and saddles are r²SCAN+rVV10's. The slab is periodic in its plane, so two bonded atoms may be printed a cell apart.", "the surface before the step": "Ge36 5.54 2.77 12.38; Si37 8.28 5.54 12.37; Ge39 8.34 -0.01 12.65; Si40 11.11 2.76 12.59; Ge41 4.23 4.08 13.96; Si42 6.99 6.84 13.85; Ge44 6.83 1.44 13.95; Ge45 9.64 4.24 13.87; Si49 6.07 5.08 15.13; Si51 5.00 0.45 15.13; Ge52 7.78 3.33 15.17; Si53 10.53 6.05 15.15; H73 5.72 5.49 16.52; H76 8.19 2.99 16.62", "the surface after the step": "Ge36 5.60 2.84 12.40; Si37 8.23 5.48 12.40; Ge39 8.38 -0.01 12.64; Si40 11.09 2.73 12.59; Ge41 4.25 4.19 13.99; Si42 6.89 6.81 13.87; Ge44 7.08 1.65 13.92; Ge45 9.42 3.99 13.88; Si49 6.19 4.97 15.17; Si51 5.15 0.60 15.10; Si53 10.38 5.90 15.14"}, "run_times": ["search for the step's paths with the learned potential PET-MAD and D3(BJ), 2 runs (80 atoms): 2,382 to 4,105 s each on 16 vCPUs (AMD EPYC).", "starts for a second search with the learned potential PET-MAD and D3(BJ), 2 runs (80 atoms): 164 to 175 s each on 8 vCPUs (AMD EPYC).", "searches for saddles and their ends with a learned potential, and not DFT, 2 runs (80 atoms): 21 to 60 s each on one shared H100.", "r²SCAN+rVV10 relaxation in VASP, with the learned potential PET-MAD choosing the steps, 5 runs (77 to 80 atoms): 317 to 985 s each on 32 vCPUs (AMD EPYC, Intel Xeon).", "r²SCAN+rVV10 single point in VASP, after a rough start in RPBE, 6 runs (77 to 80 atoms): 269 to 1,973 s each on 32 vCPUs (AMD EPYC, Intel Xeon).", "r²SCAN+rVV10 search for saddles and their ends in VASP, with the learned potential PET-MAD choosing the steps, 2 runs (80 atoms): 86,503 to 86,783 s each on 32 vCPUs (AMD EPYC, Intel Xeon).", "search for the lowest product with the learned potential PET-MAD and D3(BJ) (80 atoms): 88 s on 16 vCPUs (Intel Xeon).", "first guesses at the step's saddles with the learned potential PET-MAD and D3(BJ) (80 atoms): 217 s on 16 vCPUs (AMD EPYC).", "relaxations with a learned potential, and not DFT (77 atoms): 5 s on one shared H100.", "checks of the proposed structures with the learned potential PET-MAD and D3(BJ) (80 atoms): 26 s on 8 vCPUs (AMD EPYC).", "r²SCAN+rVV10 relaxation of a molecule in VASP, with the learned potential PET-MAD choosing the steps (3 atoms): 103 s on 8 vCPUs (Intel Xeon).", "r²SCAN+rVV10 single point of a molecule in VASP, after a rough start in RPBE (3 atoms): 133 s on 8 vCPUs (AMD EPYC).", "rev-vdW-DF2 single point of a molecule in VASP, after a rough start in RPBE (3 atoms): 122 s on 8 vCPUs (AMD EPYC).", "RPBE single point of a molecule in VASP, after a rough start in RPBE (3 atoms): 107 s on 8 vCPUs (Intel Xeon).", "HSE06-D3(BJ) single point of a molecule in VASP, after a rough start in RPBE (3 atoms): 93 s on 8 vCPUs (AMD EPYC).", "rev-vdW-DF2 single point in VASP, after a rough start in RPBE, 2 runs (77 to 80 atoms): 457 to 1,622 s each on 16 vCPUs (AMD EPYC).", "RPBE single point in VASP, after a rough start in RPBE, 2 runs (77 to 80 atoms): 352 to 381 s each on 16 vCPUs (AMD EPYC, Intel Xeon).", "HSE06-D3(BJ) single point in VASP, after a rough start in RPBE, 2 runs (77 to 80 atoms): 1,598 to 3,145 s each on 32 vCPUs (AMD EPYC, Intel Xeon).", "r²SCAN+rVV10 force constants by finite differences in VASP, 2 runs (77 to 80 atoms): 5,966 to 6,841 s each on 32 vCPUs (Intel Xeon).", "r²SCAN+rVV10 force constants by finite differences in VASP (3 atoms): 530 s on 8 vCPUs (AMD EPYC)."]}